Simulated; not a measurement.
{"formula": "Ce2Br5", "space_group": "P2_1/m", "property": "phonon spectrum", "method": {"name": "harmonic phonons by finite displacements in r²SCAN+U", "program": "The DFT code for the forces and phonopy 4.13 for the interpolation, with our own scripts for the force constants and sums", "known_error": "Our tests against measurement had no spectrum whose electrons changed their state."}, "notes": ["Wavevectors q are in the reciprocal axes of the conventional cell.", "The remaining notes are on the crystal's structure and ground state.", "In our tests on UO₂, CeO₂ and CeF₃, the gap in r²SCAN+U was about 1 to 3 eV too narrow (against the measured gaps in Chen and Kaltsoyannis, J. Phys. Chem. C 126, 11426, 2022; Lukens et al., Chemical Science, 2023; and Itoh et al., Journal of Luminescence, 2009).", "r²SCAN+U can choose the wrong magnetic order, or give one to a crystal that really has none."], "caution": "Some of these results are doubtful; see the notes after them.", "structure": {"cell": {"a": 7.922, "b": 4.257, "c": 13.634, "beta": 90.73}, "sites": [["Ce", "2e", 0.0672, 0.25, 0.3388], ["Ce", "2e", 0.5719, 0.25, 0.8435], ["Br", "2e", 0.1524, 0.25, 0.5676], ["Br", "2e", 0.3091, 0.25, 0.0124], ["Br", "2e", 0.6572, 0.25, 0.6258], ["Br", "2e", 0.6661, 0.25, 0.2274], ["Br", "2e", 0.9535, 0.25, 0.8225]], "relaxed_in": "r²SCAN+U (U = 1 eV on Ce)", "starting_structure": "a calculated one from the Materials Project"}, "values": {"has_imaginary_modes": null, "highest_frequency_cm-1": null, "mean_frequency_cm-1": null, "zero_point_energy_meV_per_atom": null, "vibrational_entropy_J_per_K_mol_atoms": null, "isochoric_heat_capacity_J_per_K_mol_atoms": null}, "ground_state": {"method": "r²SCAN+U", "program": "dft", "energy_above_hull_meV_per_atom": 0, "magnetic_order": "ferromagnetic", "kind_of_order_is_decided_in_this_method": false}, "notes_on_the_results": {"notes": ["The spectrum isn't settled, since shifts of the atoms by about 0.003 Å changed the energy or the moments by more than harmonic forces allow.", "So the following numbers, which the forces give all the same, don't count as values. They may be far off, and show neither that the crystal is stable nor that it would distort. They were found by frozen waves at 8 distinct wavevectors, interpolated by phonopy from a superlattice that is at least 8 Å across. Its magnetic state has less symmetry than its space group, as has any distortion that comes with it, which can split modes, and where it makes two kinds of one named point, the softer is listed. The lowest mode is 87i cm⁻¹ at q = (0, 0, 1/2).", "At Γ the optical modes are at 82i, 56i, 36, 40, 49, 49, 53, 62, 64, 74, 77, 78, 86, 90, 93, 98, 100, 101, 105, 109, 111, 111, 114, 124, 126, 126, 127, 130, 130, 131, 142, 145, 147, 155, 155, 164, 166, 176 and 182 cm⁻¹. The whole spectrum's top is 185 cm⁻¹.", "On the zone's boundary, where a wave doubles the cell, the lowest mode at each point is 87i cm⁻¹ at q = (0, 0, 1/2), 59i cm⁻¹ at q = (1/2, 0, 1/2), 13 cm⁻¹ at q = (1/2, 0, 0), 20 cm⁻¹ at q = (1/2, 1/2, 0), 23 cm⁻¹ at q = (1/2, 1/2, 1/2), 27 cm⁻¹ at q = (0, 1/2, 1/2) and 28 cm⁻¹ at q = (0, 1/2, 0).", "With every imaginary mode, which is 3.1% of all, taken as a real one of the same size, the sums over the zone give a mean frequency of 99 cm⁻¹, a zero-point energy of 18.4 meV per atom, and at 298 K an entropy of 46.8 and a heat capacity of 24.4 J/(K·mol of atoms).", "The remaining notes are on the crystal's structure and ground state.", "The magnetic order is undecided, since the lowest states are too close to rank with confidence.", "An order of the f orbitals shifts atoms by up to 0.03 Å, which is averaged out in the structure that is given."]}, "run_times": {"this_property": ["r²SCAN+U single point, with its SCF unconverged, 153 runs (spin-polarised): from 8.2 min (14 atoms, 96 k-points) to 55 min (28 atoms, 48 k-points) on 16 vCPUs (AMD EPYC), summing to 61 h.", "r²SCAN+U single point, 77 runs (spin-polarised): from 5.9 min (14 atoms, 96 k-points) to 28 min (28 atoms, 48 k-points) on 16 vCPUs (AMD EPYC), summing to 21 h.", "r²SCAN+U single point, 113 runs (28 atoms, 48 k-points, spin-polarised): 11 to 81 min each on 32 vCPUs (AMD EPYC), summing to 41 h.", "phonopy, phonon spectrum and thermal properties from given force constants (14 atoms): 2 s on 4 vCPUs (AMD EPYC).", "Together these used 2623 vCPU-hours."]}}